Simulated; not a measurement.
{"formula": "BaSnSi2O6", "space_group": "Cmcm", "property": "spin–orbit splittings at the band edges", "method": {"name": "r²SCAN with spin–orbit coupling", "program": "dft", "known_error": "In our tests on 11 semiconductors with no atom heavier than tellurium, r²SCAN's split-off energies were typically 5% under the measured ones (in Carrier and Wei, arXiv:cond-mat/0403409), while its gaps are usually too narrow, and its spin splittings have had only one test against measurement (Sakano et al., arXiv:1205.3005)."}, "notes": ["The bands, and so the gap, were made self-consistent with spin–orbit coupling, with no atom moved.", "The crystal has an inversion, which with time reversal keeps every level twofold, so no band's spins are split.", "Coordinates of k are in the reciprocal axes of the conventional cell.", "The remaining notes are on the crystal's structure and ground state.", "The gap in r²SCAN is typically 20 to 30% too narrow, by our tests."], "structure": {"cell": {"a": 5.435, "b": 15.449, "c": 7.205}, "sites": [["Ba", "4c", 0, 0.2851, 0.25], ["Sn", "4c", 0, 0.5792, 0.25], ["Si", "8f", 0, 0.104, 0.5268], ["O", "4a", 0, 0, 0], ["O", "4c", 0, 0.8727, 0.25], ["O", "16h", 0.2463, 0.147, 0.057]], "relaxed_in": "r²SCAN", "starting_structure": "a guess, made by putting other elements into another crystal's structure, and relaxing or resizing it with learned potentials"}, "values": {"r²SCAN_gap_without_the_coupling_eV": 4.07, "r²SCAN_gap_with_the_coupling_eV": 4.05, "valence_top_at": "near k = (0.42, 0.08, 0)", "conduction_bottom_at": "near k = (0, 1, 0.19)", "valence_spin_splitting_meV": 0, "valence_spin_splitting_coefficient_α_eV_Å": 0, "conduction_spin_splitting_meV": 0, "conduction_spin_splitting_coefficient_α_eV_Å": 0}, "ground_state": {"method": "r²SCAN", "program": "dft", "energy_above_hull_meV_per_atom": 1, "magnetic_order": "none"}, "notes_on_the_results": {"notes": ["Without the coupling, neither edge is a threefold level that lies clear of the other bands, so no split-off energy is given."]}, "run_times": {"this_property": ["r²SCAN+SOC single point with band energies (20 atoms, 36 k-points, with a search for the band edges over many further k-points): 15 s on 16 vCPUs (AMD EPYC)."]}}